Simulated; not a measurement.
{"formula": "Sr2Pd2Sn3", "space_group": "C2/m", "property": "electric field gradients and quadrupole couplings", "method": {"name": "r²SCAN", "program": "our DFT code", "known_error": "In our tests on 74 crystals, 83 quadrupole couplings of various elements lay typically 10% from the measured ones, and within 25% four times in five, though small ones can be far off."}, "notes": ["The gradients are for atoms at rest. Vzz is the tensor's principal value of largest size. A coupling is the size of eQVzz/h, for the isotope's tabulated quadrupole moment Q (Stone, IAEA, INDC(NDS)-0833, 2021). A site's number counts its element's sites in the structure's order.", "Spin–orbit coupling is left out, which can move the gradients at and beside Sn. In our tests it moved some heavy elements' by next to nothing, and Bi's in Bi₂Se₃ by over half.", "The gradient at Pd is what is left of large parts that cancel. In our repeats of gradients over 0.3 × 10²¹ V/m² that passed our other checks, our DFT code's and VASP's sizes differed by over a quarter at 3 of 36 sites of Pd and 12 of 55 of Pt."], "caution": "Some of these results are doubtful; see the notes after them.", "values": {"sites": {"Sr": {"Vzz_1e21_V_per_m2": -4.79, "asymmetry": 0.69, "isotope": "87Sr", "quadrupole_coupling_size_MHz": 35.3, "highest_NQR_line_MHz": 5.66}, "Pd": {"Vzz_1e21_V_per_m2": -3.06, "asymmetry": 0.56, "Vzz_axis": "along b", "isotope": "105Pd", "quadrupole_coupling_size_MHz": 48.8, "highest_NQR_line_MHz": 13.9}, "Sn1": {"Vzz_1e21_V_per_m2": 17.3, "asymmetry": 0.06}, "Sn2": {"Vzz_1e21_V_per_m2": 11.5, "asymmetry": 0.06}}}, "structure": {"cell": {"a": 11.539, "b": 4.46, "c": 7.789, "beta": 117.77}, "sites": [["Sr", "4i", 0.3574, 0, 0.2192], ["Pd", "4i", 0.3691, 0, 0.7793], ["Sn", "2a", 0, 0, 0], ["Sn", "4i", 0.1336, 0, 0.4478]], "relaxed_in": "r²SCAN", "starting_structure": "a calculated one from the Alexandria database"}, "ground_state": {"method": "r²SCAN", "program": "our DFT code", "energy_above_hull_meV_per_atom": 90, "magnetic_order": "none"}, "notes_on_the_results": {"notes": ["By Löwdin's projections, Pd's d orbitals hold 9.37 electrons, and dxy + dx²−y² − (dxz + dyz)/2 − dz² is +0.04, with z along the axis of Vzz. These counts move charge from anions to cations, so they compare only between sites with like neighbours, and to about 0.03 electron. A positive imbalance makes Vzz more positive, but uneven p orbitals, which aren't counted, often outweigh it.", "At Sr, Sn1 and Sn2, a coarser mesh of k-points may change the gradient by up to a quarter, or by 0.04 × 10²¹ V/m² where it is small."]}, "run_times": {"this_property": ["Our DFT code, r²SCAN single point with electric field gradients, 2 runs (7 atoms): 14 s (1,152 k-points) and 24 s (2,160 k-points) on 16 vCPUs (AMD EPYC).", "Our DFT code, r²SCAN single point (7 atoms, 525 k-points): 10 s on 16 vCPUs (AMD EPYC).", "Together these used 13 vCPU-minutes."]}}